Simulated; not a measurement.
{"material": "amorphous SiO₂/largely crystalline HfO₂ with an oxide layer of 75% Ge and 25% Al", "family": "dipole layers between amorphous silica and largely crystalline hafnia", "design": {"dopant": "Ge", "codopant": "Al", "share": 25}, "added_cations_1e14_per_cm2": {"Al": 1.81, "Ge": 5.44}, "method": "Learned potentials made this structure. NEP89 quenched the two films, and PET-MAD relaxed them, and then, with every mass set to 25 u, melted the middle of the stack at 5000 K, held it at 3200 K for 4.5 ps, cooled it to 1400 K in 9 ps and then to 100 K, and relaxed it. r²SCAN at 500 eV (PAW, Γ point, dipole correction) then relaxed it for up to 12 steps, towards 0.12 eV/Å. Atoms tagged 0 stayed where the potentials put them, and those tagged 2 moved as one body. The undoped stacks' and crystalline oxides' values were calculated beforehand in the DFT code, with the same PAW files. A threshold shift is the vacuum step of a blank, which is the same stack with a layer of HfO₂, less this stack's.", "check_against_measurements": "This method missed its check: for six elements, differences between mean shifts were 0.32 V off, where 0.25 was allowed and predicting no change gives 0.44. That supports a large change's direction, and not its size. The other quantities are unchecked. Measured with Al alone, in other stacks: +40 mV for each 10¹⁴/cm² (Suarez-Segovia et al., IEEE Electron Device Letters), and +0.12 V for 0.56 nm of its oxide (Zheng et al., IEEE Transactions on Electron Devices, 2022). No measured shift was compared for Ge.", "limits": "There is no silicon channel, gate metal or fixed charge, and the layer was put at the interface by hand. The potentials have no explicit long-range electrostatics. PET-MAD's energies favour large dipoles more than r²SCAN's do, so it probably exaggerates differences between layers. The slab's free faces can set its gap. The melt's height is fixed by an assumed volume for each oxide, which the added thickness mostly repeats.", "note": "This is one small glass. Its step scatters from glass to glass by 0.6 to 1.2 V, depending on the layer, so only the mean of many is a prediction. A state's shares are as the DFT code divides it among the atoms, and another division would give other shares.", "zero_of_the_shifts": "The blank only adds HfO₂ to HfO₂, which should shift nothing, yet its vacuum step lies 0.26 ± 0.05 V from that of the stack with no layer, for an unknown cause. So the zero of these shifts is unsure by about that much, and those from the blank were mostly more negative than the measured ones.", "threshold_shift_of_all_cells_V": {"mean": 0.017, "standard_error": 0.077, "cells": 126, "mean_from_the_stack_with_no_layer": 0.277}, "r2SCAN": {"vacuum_step_hafnia_less_silica_eV": -1.212, "slab_gap_eV": 4.196, "highest_filled_state_shares": {"O": 0.95, "Si": 0.0, "Hf": 0.04, "Ge": 0.0, "Al": 0.0}, "lowest_empty_state_shares": {"O": 0.54, "Si": 0.01, "Hf": 0.24, "Ge": 0.2, "Al": 0.01}, "threshold_shift_V": -0.183, "largest_force_left_eV_per_angstrom": 0.098, "dopants": {"Al": {"effective_coordination_number": 3.88, "oxygen_bond_angstrom": 1.757, "share_of_its_oxygens_on_Si": 0.12, "share_of_its_oxygens_on_Hf": 0.5}, "Ge": {"effective_coordination_number": 4.1, "oxygen_bond_angstrom": 1.776, "share_of_its_oxygens_on_Si": 0.17, "share_of_its_oxygens_on_Hf": 0.71}}, "Si_O_Si_bridges": 44, "oxygens_on_one_Si": 8, "O_O_bonds": 0}, "structure_from_the_learned_potentials": {"cell_angstrom": [10.5, 10.5, 29.0], "elements": "O O Si O Si O O O O O Si Si O O O O O O O Si O O Si O O O O O Si O O O O Si O Si O Si O O Si O O O Si O O O Si O Si Si Si Si Si O O O O O O O O O Si Si Si Si O Si O Si O O O Hf O O O O O O O Hf Hf O O O O O Hf Hf O O O O O O Hf Hf O O Hf O Hf O O Hf Hf O Hf Hf O O Hf O Hf O O Hf O O O O O O Hf O Hf O O Hf O O O Hf O Hf Hf O O Hf Hf O O O O O Ge Ge O Ge Ge O O O O O Al Ge Al Ge O O O O O", "tags": "11101100100001111100010011001010101110101001101101000000001100000111111121221212111222211121221111211111122112211222122221212222112211121122211211111111111111111111111", "positions_angstrom": [[2.082, 3.853, 11.698], [0.114, 4.815, 9.917], [2.305, 0.418, 9.56], [2.556, 7.418, 8.76], [2.341, 2.27, 11.876], [7.04, 4.166, 12.391], [2.048, 0.667, 7.933], [3.734, 3.728, 5.999], [1.505, 9.56, 9.895], [0.396, 8.59, 7.715], [4.088, 7.032, 8.41], [5.14, 9.681, 6.88], [4.251, 5.845, 7.322], [3.95, 2.206, 11.635], [4.861, 0.089, 12.658], [9.713, 4.861, 14.931], [0.239, 7.373, 10.086], [2.141, 6.228, 11.414], [7.866, 5.01, 7.61], [4.957, 4.532, 6.684], [5.914, 10.472, 8.082], [8.169, 0.049, 9.42], [1.022, 4.642, 8.573], [4.654, 8.32, 7.62], [6.141, 1.356, 10.478], [6.352, 8.9, 10.252], [7.579, 8.41, 7.911], [7.849, 2.363, 8.35], [9.384, 3.245, 14.989], [9.134, 9.117, 5.838], [1.887, 1.846, 13.333], [1.551, 3.405, 7.661], [6.943, 4.391, 9.926], [1.189, 8.236, 9.063], [4.307, 8.031, 11.842], [0.471, 6.05, 10.979], [6.547, 6.546, 11.551], [7.139, 3.821, 8.43], [4.574, 4.797, 11.222], [9.204, 5.132, 5.467], [3.006, 4.86, 10.854], [6.347, 9.361, 5.805], [3.873, 10.435, 6.207], [2.557, 4.851, 9.301], [5.547, 7.661, 10.91], [7.524, 7.031, 5.724], [9.724, 7.435, 14.382], [1.674, 1.548, 10.547], [2.306, 0.413, 6.349], [3.848, 0.185, 10.044], [7.704, 5.474, 6.062], [7.001, 9.549, 8.905], [0.225, 5.644, 5.855], [2.143, 3.384, 6.119], [7.676, 8.526, 6.285], [5.615, 3.677, 7.9], [6.231, 4.824, 5.655], [2.024, 1.841, 5.616], [4.987, 6.763, 9.664], [8.432, 2.207, 11.061], [0.423, 7.21, 5.399], [0.58, 5.734, 7.449], [1.295, 9.807, 5.684], [1.266, 4.502, 5.29], [0.193, 8.676, 6.124], [6.228, 4.978, 11.254], [10.409, 6.012, 13.993], [7.635, 1.522, 9.823], [10.161, 5.892, 12.356], [7.903, 2.786, 12.485], [5.799, 2.692, 18.1], [4.773, 0.868, 11.247], [9.234, 6.87, 21.875], [2.285, 7.243, 18.798], [7.484, 9.623, 23.649], [5.737, 8.334, 23.269], [7.693, 8.276, 19.526], [2.238, 4.35, 21.685], [0.246, 2.932, 19.616], [3.988, 1.94, 23.708], [0.096, 2.463, 15.666], [5.904, 0.195, 18.039], [2.558, 1.987, 17.331], [9.24, 3.091, 23.273], [0.486, 0.506, 22.174], [5.742, 4.342, 21.688], [0.49, 1.94, 23.702], [0.228, 8.258, 19.361], [0.631, 0.114, 20.066], [8.03, 2.718, 15.846], [9.235, 8.335, 23.267], [9.38, 9.71, 19.56], [3.981, 9.624, 23.643], [7.485, 7.182, 23.696], [3.882, 0.245, 19.905], [4.254, 8.278, 19.776], [4.056, 5.438, 19.98], [7.297, 5.587, 20.106], [7.486, 5.751, 22.169], [5.921, 9.372, 19.541], [7.475, 0.371, 20.061], [2.671, 9.592, 17.58], [4.171, 6.756, 18.455], [9.187, 5.213, 18.428], [2.216, 9.189, 19.553], [3.983, 7.184, 23.695], [3.986, 4.38, 23.641], [2.014, 3.866, 19.563], [1.997, 2.179, 15.359], [0.482, 9.626, 23.64], [3.984, 5.753, 22.169], [7.548, 6.584, 18.358], [3.842, 2.949, 19.628], [7.49, 1.938, 23.71], [3.987, 0.506, 22.181], [0.488, 4.381, 23.636], [3.118, 7.157, 13.196], [5.74, 9.593, 21.69], [2.237, 6.873, 21.871], [5.74, 3.088, 23.276], [2.239, 1.62, 21.887], [6.683, 6.623, 15.819], [5.736, 6.867, 21.879], [1.845, 4.853, 17.847], [2.234, 9.596, 21.685], [9.238, 4.345, 21.686], [2.239, 3.092, 23.271], [5.739, 1.617, 21.894], [4.156, 1.441, 18.262], [5.891, 8.052, 17.762], [9.237, 1.621, 21.889], [7.488, 0.503, 22.182], [0.526, 5.408, 20.106], [5.169, 9.012, 15.056], [5.344, 1.274, 15.485], [2.235, 8.336, 23.264], [4.481, 6.098, 13.884], [5.737, 4.112, 19.574], [0.485, 5.755, 22.163], [7.491, 4.379, 23.644], [9.23, 9.596, 21.688], [7.513, 1.483, 18.298], [0.41, 6.524, 18.315], [0.486, 7.185, 23.691], [2.685, 3.987, 15.34], [9.223, 2.936, 13.403], [9.03, 0.314, 17.964], [0.331, 9.548, 15.981], [2.103, 9.403, 15.916], [2.205, 5.492, 16.035], [2.543, 8.334, 14.63], [9.399, 4.047, 19.803], [6.426, 2.517, 14.977], [2.953, 0.288, 15.162], [6.904, 1.875, 13.395], [7.94, 9.202, 15.726], [1.542, 5.93, 14.13], [5.839, 5.457, 18.096], [5.255, 5.636, 15.364], [9.515, 8.384, 15.832], [4.638, 0.045, 14.401], [6.418, 8.348, 15.981], [1.038, 6.749, 16.43], [7.88, 3.094, 19.532], [5.674, 4.004, 15.222], [3.838, 6.172, 16.453], [9.196, 7.468, 17.324]]}, "structure_after_r2SCAN": {"cell_angstrom": [10.5, 10.5, 29.0], "elements": "O O Si O Si O O O O O Si Si O O O O O O O Si O O Si O O O O O Si O O O O Si O Si O Si O O Si O O O Si O O O Si O Si Si Si Si Si O O O O O O O O O Si Si Si Si O Si O Si O O O Hf O O O O O O O Hf Hf O O O O O Hf Hf O O O O O O Hf Hf O O Hf O Hf O O Hf Hf O Hf Hf O O Hf O Hf O O Hf O O O O O O Hf O Hf O O Hf O O O Hf O Hf Hf O O Hf Hf O O O O O Ge Ge O Ge Ge O O O O O Al Ge Al Ge O O O O O", "tags": "11101100100001111100010011001010101110101001101101000000001100000111111121221212111222211121221111211111122112211222122221212222112211121122211211111111111111111111111", "positions_angstrom": [[2.102, 3.827, 11.662], [0.119, 4.787, 9.908], [2.307, 0.414, 9.542], [2.556, 7.418, 8.76], [2.326, 2.241, 11.86], [7.033, 4.069, 12.373], [2.048, 0.667, 7.933], [3.734, 3.728, 5.999], [1.516, 9.556, 9.895], [0.396, 8.59, 7.715], [4.088, 7.032, 8.41], [5.14, 9.681, 6.88], [4.251, 5.845, 7.322], [3.939, 2.156, 11.675], [5.048, 0.075, 12.543], [9.871, 4.885, 14.9], [0.245, 7.359, 10.077], [2.184, 6.198, 11.311], [7.866, 5.01, 7.61], [4.957, 4.532, 6.684], [5.914, 10.472, 8.082], [8.17, 0.05, 9.415], [1.022, 4.642, 8.573], [4.654, 8.32, 7.62], [6.138, 1.431, 10.408], [6.415, 8.88, 10.252], [7.579, 8.41, 7.911], [7.849, 2.363, 8.35], [9.596, 3.26, 14.94], [9.134, 9.117, 5.838], [1.816, 1.815, 13.298], [1.551, 3.405, 7.661], [6.996, 4.376, 9.925], [1.189, 8.236, 9.063], [4.361, 8.064, 11.727], [0.502, 6.026, 10.941], [6.575, 6.492, 11.527], [7.139, 3.821, 8.43], [4.6, 4.723, 11.119], [9.204, 5.132, 5.467], [3.028, 4.802, 10.792], [6.347, 9.361, 5.805], [3.873, 10.435, 6.207], [2.57, 4.83, 9.252], [5.617, 7.624, 10.858], [7.524, 7.031, 5.724], [10.107, 7.467, 14.237], [1.675, 1.543, 10.522], [2.306, 0.413, 6.349], [3.859, 0.201, 10.003], [7.704, 5.474, 6.062], [7.001, 9.549, 8.905], [0.225, 5.644, 5.855], [2.143, 3.384, 6.119], [7.676, 8.526, 6.285], [5.615, 3.677, 7.9], [6.231, 4.824, 5.655], [2.024, 1.841, 5.616], [5.041, 6.739, 9.619], [8.471, 2.158, 11.065], [0.423, 7.21, 5.399], [0.58, 5.734, 7.449], [1.295, 9.807, 5.684], [1.266, 4.502, 5.29], [0.193, 8.676, 6.124], [6.246, 4.921, 11.245], [10.622, 5.967, 13.924], [7.656, 1.528, 9.807], [10.236, 5.819, 12.325], [7.975, 2.743, 12.494], [6.34, 2.518, 17.713], [4.804, 0.882, 11.178], [9.82, 6.635, 21.496], [2.837, 7.114, 18.407], [8.071, 9.388, 23.269], [6.324, 8.099, 22.89], [8.184, 8.098, 19.262], [2.825, 4.115, 21.306], [0.745, 2.689, 19.173], [4.575, 1.705, 23.328], [0.344, 2.563, 15.644], [6.487, 0.038, 17.646], [2.915, 2.064, 17.309], [9.827, 2.856, 22.894], [1.072, 0.271, 21.795], [6.329, 4.107, 21.309], [1.076, 1.705, 23.323], [0.8, 8.035, 19.174], [1.179, -0.09, 19.688], [8.311, 2.59, 15.831], [9.822, 8.1, 22.888], [9.911, 9.484, 19.195], [4.568, 9.389, 23.264], [8.072, 6.947, 23.316], [4.535, 0.062, 19.522], [4.802, 8.084, 19.453], [4.629, 5.234, 19.601], [7.868, 5.38, 19.748], [8.072, 5.516, 21.79], [6.432, 9.242, 19.183], [8.053, 0.185, 19.689], [3.188, 9.598, 17.313], [4.72, 6.583, 18.134], [9.722, 5.08, 18.074], [2.76, 8.992, 19.241], [4.57, 6.949, 23.316], [4.573, 4.144, 23.261], [2.562, 3.522, 19.061], [2.211, 2.136, 15.284], [1.068, 9.39, 23.26], [4.571, 5.518, 21.79], [8.085, 6.446, 18.082], [4.463, 2.738, 19.284], [8.077, 1.703, 23.33], [4.573, 0.271, 21.802], [1.074, 4.146, 23.257], [3.259, 7.059, 13.018], [6.326, 9.358, 21.311], [2.823, 6.638, 21.492], [6.327, 2.853, 22.896], [2.826, 1.385, 21.507], [7.038, 6.674, 15.25], [6.322, 6.632, 21.499], [2.324, 4.732, 17.491], [2.82, 9.361, 21.306], [9.825, 4.11, 21.306], [2.826, 2.857, 22.892], [6.326, 1.382, 21.514], [4.692, 1.28, 17.855], [6.419, 7.901, 17.441], [9.823, 1.386, 21.51], [8.074, 0.268, 21.803], [1.095, 5.126, 19.724], [5.504, 9.108, 14.947], [5.413, 1.334, 15.482], [2.822, 8.101, 22.885], [4.671, 5.975, 13.57], [6.299, 3.928, 19.189], [1.072, 5.52, 21.784], [8.077, 4.144, 23.264], [9.817, 9.361, 21.309], [8.095, 1.317, 17.911], [0.935, 6.38, 18.044], [1.073, 6.95, 23.312], [3.046, 3.845, 15.037], [9.318, 2.974, 13.372], [9.583, 0.106, 17.606], [0.744, 9.57, 15.771], [2.486, 9.354, 15.715], [2.629, 5.386, 15.754], [2.915, 8.271, 14.462], [9.967, 3.863, 19.418], [6.648, 2.484, 15.036], [3.2, 0.299, 14.954], [7.074, 1.784, 13.461], [8.325, 9.23, 15.479], [1.758, 5.779, 13.943], [6.411, 5.319, 17.725], [5.623, 5.664, 14.98], [9.898, 8.451, 15.654], [4.891, 0.076, 14.269], [6.82, 8.34, 15.688], [1.484, 6.674, 16.169], [8.431, 2.931, 19.142], [6.059, 4.04, 15.105], [4.263, 6.088, 16.136], [9.688, 7.494, 17.133]]}, "run_times": ["melt and quench of 2 cells with the learned potential PET-MAD, 64 runs (167 atoms): 1,915 to 5,042 s each on 4 vCPUs (AMD EPYC, Intel Xeon).", "r²SCAN relaxation, 128 runs (167 atoms): 102 to 1,306 s each on 16 vCPUs (AMD EPYC, Intel Xeon).", "HSE06 single point, 4 runs (167 atoms): 376 to 426 s each on 16 vCPUs (AMD EPYC)."]}